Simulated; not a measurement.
{"material": "amorphous Si₅₃Mg₃₉La₈ oxynitride with 15% N", "nominal_atomic_percent": {"La": 3.25, "Mg": 15.85, "N": 8.9, "O": 50.45, "Si": 21.54}, "how_its_cells_were_made": "The learned potential PET-MAD-S 1.6 cooled 6 melts of about 100 atoms (starting temperature 3700 to 4000 K) at 82 to 89 K/ps, with its pressure corrected to DFT's, to 45% of their starting temperature, and then to 300 K in a few ps. VASP, in r²SCAN+rVV10 without spin, then relaxed each glass's atoms and volume at 0 K. Springs kept the hot anions from pairing. So fast a quench leaves more disorder than a real glass has, and the composition may really crystallise or unmix.", "cell": "Number 4 of 6. One cell's values scatter about the glass's.", "atoms_in_the_cell": {"La": 3, "Mg": 16, "N": 9, "O": 49, "Si": 21}, "structure": {"method": "A learned potential's quench, last relaxed in r²SCAN+rVV10 by our DFT code.", "cubic_cell_side_angstrom": 10.787, "positions_angstrom": {"La": [[0.45, 0.32, 8.25], [8.58, 3.7, 0.39], [2.08, 5.31, 9.04]], "Mg": [[4.1, 1.23, 3.15], [5.94, 9.12, 3.09], [5.83, 3.35, 8.65], [5.59, 10.77, 9.29], [3.37, 7.0, 0.98], [6.75, 8.57, 10.06], [0.01, 7.75, 7.09], [0.18, 8.61, 2.6], [5.74, 5.79, 10.26], [3.17, 4.81, 4.48], [8.8, 2.14, 5.73], [0.78, 0.47, 4.04], [6.56, 3.33, 3.06], [0.83, 3.67, 2.62], [0.66, 8.65, 10.45], [0.46, 6.38, 4.68]], "N": [[0.67, 1.94, 1.55], [6.25, 4.42, 7.06], [4.0, 6.7, 5.0], [6.13, 6.93, 8.53], [4.79, 5.52, 1.47], [6.73, 2.49, 5.08], [0.54, 10.63, 0.13], [3.99, 3.3, 5.63], [3.49, 3.43, 8.38]], "O": [[1.52, 7.54, 5.8], [6.77, 4.19, 10.05], [6.36, 10.55, 0.26], [9.82, 9.08, 4.19], [1.06, 4.52, 4.74], [0.86, 6.78, 2.87], [8.44, 5.81, 7.78], [9.02, 0.82, 7.28], [5.05, 1.78, 9.59], [6.7, 7.14, 0.69], [1.56, 6.06, 0.36], [9.95, 4.0, 9.18], [7.67, 10.05, 2.22], [6.63, 0.04, 6.43], [2.66, 4.31, 2.63], [3.06, 0.38, 1.46], [6.75, 6.8, 5.87], [0.25, 5.86, 7.69], [3.49, 9.38, 5.82], [8.75, 9.04, 6.68], [1.66, 9.71, 3.04], [3.22, 0.98, 7.06], [6.18, 7.06, 3.3], [2.36, 1.45, 9.94], [0.42, 8.94, 8.55], [7.4, 9.97, 8.75], [10.36, 4.86, 1.63], [5.73, 4.8, 4.41], [7.54, 8.93, 4.35], [2.73, 0.89, 4.45], [8.24, 0.57, 4.49], [1.46, 2.87, 6.79], [4.78, 2.87, 2.4], [3.42, 3.54, 0.21], [5.58, 0.17, 3.92], [9.82, 3.83, 6.49], [9.56, 6.92, 5.47], [10.61, 2.21, 4.71], [9.97, 0.02, 2.65], [7.37, 4.91, 2.14], [10.31, 7.63, 0.93], [3.91, 6.61, 9.86], [7.27, 1.96, 1.86], [1.09, 10.59, 6.04], [4.77, 9.06, 9.29], [8.88, 0.89, 0.38], [2.3, 8.62, 0.73], [3.4, 7.4, 7.55], [4.21, 8.86, 2.33]], "Si": [[5.64, 3.68, 5.68], [6.32, 6.13, 1.92], [7.95, 10.36, 7.32], [2.69, 0.01, 5.8], [8.73, 8.25, 5.24], [3.97, 4.07, 1.7], [0.32, 6.28, 1.41], [6.85, 5.97, 7.35], [8.65, 10.11, 3.53], [6.62, 0.81, 4.97], [2.83, 9.54, 1.94], [10.31, 0.7, 1.17], [3.14, 2.66, 6.9], [5.62, 6.42, 4.73], [0.41, 3.37, 5.66], [3.62, 2.49, 9.76], [9.75, 4.87, 7.85], [7.41, 0.53, 1.15], [4.57, 7.59, 8.69], [1.74, 0.96, 0.61], [3.11, 7.77, 5.95]]}}, "density": {"method": "The volume that VASP's r²SCAN+rVV10 gave after the learned potential's quench.", "known_error": "It was 4% from the measured density (root mean square) in 45 oxide glasses and dense films.", "g_per_cm3": 3.05}, "thermal_conductivity": {"method": "Calculated by the harmonic theory of Allen and Feldman, in r²SCAN+rVV10 without spin, by our plane-wave PAW DFT code. That relaxed the cell's atoms again at its volume, to 0.003 eV/Å, and found its force constants by perturbation theory, at 500 eV and Γ. They were interpolated to 4×4×4 wavevectors, with the long-ranged forces of the Born charges. A mode's diffusivity sums its couplings to the others by the heat flux, and we gave that sum's delta function a Gaussian's standard deviation of 1.4 meV, which is four spacings of the lower half of the modes. The modes have Bose–Einstein statistics, and the structure is frozen at every temperature. Anharmonicity, the long free paths of sound waves, any electrons' heat and a film's interfaces are left out.", "known_error": "It usually reads low, and it failed its check on films. For about 55 bulk oxide glasses at room temperature, it gave a median 0.8 of the measured value, and 0.65 to 1.1 for eight in ten. About a quarter of those were measured as diffusivities, which we multiplied by our own heat capacities. For 19 oxide and nitride films the median was 0.8 too, but that range was 0.5 to 1.6, and it predicted the changes between one laboratory's films no better than assuming none. In–Zn and In–Ga–Zn oxides read 0.45 to 0.75, and no oxide of Hf or Zr could be checked. Other temperatures are nearly unchecked, and the cold values can be much lower still, as Si₃N₄'s was at 100 K.", "at_300_k_w_per_m_k": 0.898, "along_x_y_and_z_at_300_k_w_per_m_k": [0.811, 0.958, 0.927], "by_temperature_w_per_m_k": {"100 K": 0.407, "150 K": 0.596, "200 K": 0.732, "250 K": 0.828, "300 K": 0.898, "400 K": 0.991, "500 K": 1.05, "600 K": 1.08}}, "dielectric_response": {"method": "Perturbation theory in r²SCAN+rVV10 by our DFT code, on a shifted 2×2×2 mesh, with the ions' part from the harmonic modes at Γ. One soft mode can dominate that part in a cell.", "known_error": "These weren't themselves checked against measurements. In 356 oxide cells both constants were a median 2% above those of a method in VASP, whose static constant erred by about 25% against measured oxides. That one was 1.6 to 1.8 times too high for five of nine films with much La or Zr, and only 0.4 to 0.6 of the four highest measured constants, those of Nb₂O₅, SrTa₂O₆, LaLuO₃ and a bismuth borate.", "electronic_dielectric_constant": 2.81, "static_dielectric_constant": 8.69, "mean_born_charges_e": {"La": 3.77, "Mg": 2.02, "N": -2.1, "O": -1.82, "Si": 3.06}}, "run_times": ["r²SCAN+rVV10 relaxation, perturbation theory with a field and Allen–Feldman sums in our DFT code (98 atoms): 424 s on 16 vCPUs (AMD EPYC)."]}